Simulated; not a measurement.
{"formula": "CoB2O4", "space_group": "C2/c", "property": "surface energy and band edges", "of": {"face": "(0 1 0)", "termination": "CoO2, with 2 B at 0.26 Å beneath it as cut"}, "method": {"name": "r²SCAN+U (U = 2.3 eV on Co) on a slab", "program": "dft"}, "notes": ["The cut breaks 10.2 B–O (1.51 Å) and 10.2 Co–O (2.07 Å) bonds per nm², for the two new faces together.", "In the slab, the orbitals that have a U started from the crystal's own filling. The free atoms were slightly shaken. The outer ions' other fillings weren't searched, and one may lie lower.", "The slab is bare and stoichiometric. A learned potential (PET-OMat) chose its cut and starting positions, from which r²SCAN+U relaxed it.", "The remaining notes are on the crystal's structure and ground state.", "In our tests on oxides, the gap in r²SCAN with a U missed measured ones by 0.5 eV on average, and was about as often too wide as too narrow.", "r²SCAN+U can choose the wrong magnetic order, or give one to a crystal that really has none."], "caution": "Some of these results are doubtful; see the notes after them.", "values": {"surface_energy_J_per_m2": null, "ionisation_energy_eV": null, "electron_affinity_eV": null}, "structure": {"cell": {"a": 9.354, "b": 5.616, "c": 4.429, "beta": 108.42}, "sites": [["Co", "4e", 0, 0.1568, 0.25], ["B", "8f", 0.1865, 0.3922, 0.875], ["O", "8f", 0.139, 0.4131, 0.533], ["O", "8f", 0.1448, 0.1527, 0.9781]], "relaxed_in": "r²SCAN+U (U = 2.3 eV on Co)", "starting_structure": "a calculated one from the Materials Project", "slab": {"atoms": 56, "thickness_A": 11.2, "surface_cell": {"a": 4.43, "b": 9.0, "gamma": 99.4}}}, "ground_state": {"method": "r²SCAN+U", "program": "dft", "energy_above_hull_meV_per_atom": 47, "magnetic_order": "antiferromagnetic"}, "notes_on_the_results": {"notes": ["The slab, or the cell that it's set against, may not have kept the crystal's state of spins and orbitals. So its figures are unreliable, and none is given as a value."], "on_the_method": {"known_error": "None applies, since it gives no value."}}, "run_times": {"this_property": ["The learned potential PET-OMat, first guess at the structure, which DFT may not use (28 atoms): 14 s on 4 vCPUs (AMD EPYC).", "The learned potential PET-OMat, screening and relaxations of candidate slabs, 4 runs: from 1.9 min (at most 96 atoms, 1 face) to 8.8 min (at most 200 atoms, 6 faces) on 16 vCPUs (AMD EPYC), summing to 19 min.", "r²SCAN+U relaxation in a fixed cell, 7 runs (spin-polarised): from 36 s (28 atoms, 60 k-points, 5 steps) to 5.0 min (84 atoms, 8 k-points, cell with vacuum, 7 steps) on 16 vCPUs (AMD EPYC), summing to 14 min.", "r²SCAN+U single point, 8 runs (spin-polarised): from 11 s (28 atoms, 60 k-points) to 87 s (84 atoms, 20 k-points, cell with vacuum) on 16 vCPUs (AMD EPYC), summing to 4.8 min.", "r²SCAN+U single point with band energies (84 atoms, 20 k-points, bands at 46 k-points, spin-polarised, cell with vacuum): 3.5 min on 16 vCPUs (AMD EPYC).", "r²SCAN+U single point with band energies, 2 runs (28 atoms, bands at 1 k-point, spin-polarised): 18 s (30 k-points) and 21 s (36 k-points) on 4 vCPUs (AMD EPYC).", "HSE06 single point with band energies (28 atoms, 30 k-points, bands at 1 k-point, spin-polarised): 73 s on 16 vCPUs (AMD EPYC).", "HSE06 single point (56 atoms, 9 k-points, spin-polarised, cell with vacuum): 96 min on 16 vCPUs (AMD EPYC).", "Together these used 37 vCPU-hours.", "These runs were for 3 cuts of its faces together."]}}